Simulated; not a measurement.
{"film": "amorphous In–Ga–Zn oxide (In:Ga:Zn = 2:3:1)", "defect": "none", "method": "Plane-wave PAW DFT in VASP 6.6.1, with the potentials In_d, Ga_d_GW, Zn, O and H, at 450 eV, in a periodic amorphous cell of about 72 metal atoms, made self-consistent at the one k-point (¼, ¼, ¼). Each run begins with a rough one in PBEsol, which in a charged cell gives a BRMIX warning, as it starts from neutral atoms. Every run is a single point at a structure that r²SCAN relaxed in our DFT code, in a cell that a learned potential had quenched. r²SCAN and LAK are meta-GGAs, and HSE06 is a screened hybrid. A shift is a core electron's binding energy, as XPS sees it, less its element's mean in the perfect cell. An initial-state shift has no hole, and is that of the depth of r²SCAN's 1s level, for the metals too. A shift with the hole comes from the cost in total energy of taking an electron from one atom's O 1s, In 3d, Ga 2p or Zn 2p shell and out of the cell, while the valence electrons relax, without spin, and the atoms and the other core electrons are held. That cost less the 1s level's depth is set against its mean over eight O, or two atoms of that metal, drawn at random from the perfect cell, and the difference is added to the initial-state shift. So a cell's drawn atoms of one element have the same mean shift in every method, and the methods' agreement on the metals is partly by construction. The crystals were relaxed in r²SCAN in VASP, and then run likewise. In, Ga and Zn count as bonded to O within 2.65, 2.35 and 2.5 Å, and to H within 2.45, 2.2 and 2.25, and H to O within 1.3.", "film's_making": "The film is modelled by 8 cubic, periodic and stoichiometric cells of 174 atoms, with no surface and no hydrogen of their own. A learned potential cooled each from a melt, at 10 K/ps from 1,900 to 700 K, at no pressure. r²SCAN relaxed the cells to zero pressure, though a cube keeps a shear stress of about 1 GPa, and aged them: it put a vacancy (neutral, and +2) or a proton at each O, or a hydride beside each metal atom, relaxed, undid that and relaxed again, and kept any form that was over 0.04 eV lower with no O–O or metal–metal bond. A wider search can still find lower ones. A sputtered or ALD film isn't made so, and its structure may differ.", "known_errors": "An initial-state shift can have the wrong sign beside a defect: in our first 450 or so defects, r²SCAN's hole added 0.4 to 1.0 eV at a hydroxyl, and took 0.3 to 1.0 eV from a metal with trapped electrons, 0.2 ± 0.1 from a hydride's metal and 0.1 ± 0.2 from an O beside a vacancy. Beside a charged defect that was alone, with no free carriers, the shifts would be roughly 0.2 eV higher for each positive charge and lower for each negative one, which can be 100% of them, and that isn't added. The few drawn atoms leave the zero of the shifts with a hole unsure by about 0.04 eV, or 8% of a shift of 0.5 eV. In five defects' cells, a cutoff of 600 eV or four k-points moved r²SCAN's shifts by at most 0.01 eV, or 2% of their mean size. Between gases, such shifts were within about 5% of those of PySCF with all electrons, though each metal had only two or three gases. No larger cell was tried, and no second code has repeated a film.", "lab_check": "Against hydroxyls' measured O 1s shifts in eight crystalline hydroxides and oxyhydroxides, r²SCAN's were 14% (0.16 eV) off on average, mostly too small, which passes our bar of 25%. LAK's and HSE06's were 12% off. In amorphous InGaZnO₄, ZnGa₂O₄ and ZnAl₂O₄, seven separations of O 1s from a metal's line, less the same in that metal's own oxide, were 92% (0.23 eV) off in r²SCAN, which misses that bar, though the sources themselves scatter by 0.1 to 0.3 eV. The shifts of metal–metal bonds in GaSe and InSe had the right sign and were 33% too small, but are too few for a test. No shift at a vacancy or a hydride was checked.", "series": "XPS shifts: perfect cells of amorphous In–Ga–Zn oxide (In:Ga:Zn = 2:3:1)", "cell": {"name": "cell 2", "atoms": "In24 Ga36 Zn12 O102", "side_Å": 12.98, "film's_density_g/cm³": 5.81}, "atoms": [{"line": "In 3d of atom 3", "neighbours": "O at 2.06, 2.09, 2.17, 2.21, 2.22 and 2.31 Å; nearest metal Ga at 3.26 Å", "initial-state_shift_in_r²SCAN_eV": -0.69, "shift_with_the_hole_eV": {"r²SCAN": -0.64, "LAK": -0.65, "HSE06": -0.65}}, {"line": "In 3d of atom 18", "neighbours": "O at 2.09, 2.14, 2.14, 2.24, 2.30 and 2.41 Å; nearest metal Ga at 3.12 Å", "initial-state_shift_in_r²SCAN_eV": -0.04, "shift_with_the_hole_eV": {"r²SCAN": -0.09, "LAK": -0.07, "HSE06": -0.07}}, {"line": "Ga 2p of atom 42", "neighbours": "O at 1.84, 1.86, 1.89 and 1.95 Å; nearest metal Zn at 2.83 Å", "initial-state_shift_in_r²SCAN_eV": 0.46, "shift_with_the_hole_eV": {"r²SCAN": 0.5, "LAK": 0.48, "HSE06": 0.52}}, {"line": "Ga 2p of atom 44", "neighbours": "O at 1.87, 1.90, 1.91, 1.98 and 2.05 Å; nearest metal Zn at 2.66 Å", "initial-state_shift_in_r²SCAN_eV": 0.26, "shift_with_the_hole_eV": {"r²SCAN": 0.22, "LAK": 0.24, "HSE06": 0.21}}, {"line": "Zn 2p of atom 67", "neighbours": "O at 1.99, 2.00, 2.06, 2.19 and 2.22 Å; nearest metal Zn at 2.76 Å", "initial-state_shift_in_r²SCAN_eV": -0.03, "shift_with_the_hole_eV": {"r²SCAN": -0.04, "LAK": -0.02, "HSE06": -0.06}}, {"line": "Zn 2p of atom 71", "neighbours": "O at 1.93, 1.96, 1.99 and 2.05 Å; nearest metal Ga at 2.98 Å", "initial-state_shift_in_r²SCAN_eV": 0.13, "shift_with_the_hole_eV": {"r²SCAN": 0.15, "LAK": 0.12, "HSE06": 0.16}}, {"line": "O 1s of atom 86", "neighbours_(and_how_many_O_each_metal_has)": "Ga at 1.96 Å (5 O), In at 2.05 Å (5 O), In at 2.09 Å (6 O)", "initial-state_shift_in_r²SCAN_eV": -0.67, "shift_with_the_hole_eV": {"r²SCAN": -0.72, "LAK": -0.74, "HSE06": -0.74}}, {"line": "O 1s of atom 87", "neighbours_(and_how_many_O_each_metal_has)": "Ga at 1.85 Å (4 O), Zn at 1.98 Å (5 O), In at 2.07 Å (4 O)", "initial-state_shift_in_r²SCAN_eV": 0.58, "shift_with_the_hole_eV": {"r²SCAN": 0.62, "LAK": 0.66, "HSE06": 0.65}}, {"line": "O 1s of atom 104", "neighbours_(and_how_many_O_each_metal_has)": "Ga at 1.90 Å (5 O), Ga at 1.99 Å (5 O), In at 2.22 Å (6 O), In at 2.37 Å (6 O)", "initial-state_shift_in_r²SCAN_eV": 0.64, "shift_with_the_hole_eV": {"r²SCAN": 0.54, "LAK": 0.56, "HSE06": 0.56}}, {"line": "O 1s of atom 109", "neighbours_(and_how_many_O_each_metal_has)": "Ga at 1.83 Å (4 O), Zn at 1.93 Å (4 O), Zn at 2.02 Å (4 O), Zn at 2.19 Å (5 O)", "initial-state_shift_in_r²SCAN_eV": 0.57, "shift_with_the_hole_eV": {"r²SCAN": 0.65, "LAK": 0.64, "HSE06": 0.65}}, {"line": "O 1s of atom 111", "neighbours_(and_how_many_O_each_metal_has)": "Ga at 1.83 Å (4 O), Ga at 1.86 Å (5 O), Zn at 2.24 Å (4 O)", "initial-state_shift_in_r²SCAN_eV": -0.56, "shift_with_the_hole_eV": {"r²SCAN": -0.45, "LAK": -0.45, "HSE06": -0.48}}, {"line": "O 1s of atom 135", "neighbours_(and_how_many_O_each_metal_has)": "Ga at 1.93 Å (4 O), In at 2.16 Å (6 O), In at 2.18 Å (5 O), In at 2.41 Å (6 O)", "initial-state_shift_in_r²SCAN_eV": 0.28, "shift_with_the_hole_eV": {"r²SCAN": 0.09, "LAK": 0.08, "HSE06": 0.11}}, {"line": "O 1s of atom 136", "neighbours_(and_how_many_O_each_metal_has)": "Ga at 1.84 Å (4 O), Ga at 1.86 Å (5 O), Zn at 1.92 Å (5 O)", "initial-state_shift_in_r²SCAN_eV": -0.36, "shift_with_the_hole_eV": {"r²SCAN": -0.09, "LAK": -0.11, "HSE06": -0.12}}, {"line": "O 1s of atom 147", "neighbours_(and_how_many_O_each_metal_has)": "In at 2.10 Å (5 O), In at 2.13 Å (5 O), In at 2.22 Å (6 O), In at 2.31 Å (6 O)", "initial-state_shift_in_r²SCAN_eV": 0.04, "shift_with_the_hole_eV": {"r²SCAN": -0.12, "LAK": -0.12, "HSE06": -0.1}}], "initial-state_shifts_of_all_its_atoms_in_r²SCAN_eV": {"In": {"atoms": 24, "standard_deviation": 0.31, "least": -0.69, "most": 0.48, "mean_by_neighbours,_where_three_or_more_have_them": {"the 9 with 5 O": 0.19, "the 14 with 6 O": -0.15}}, "Ga": {"atoms": 36, "standard_deviation": 0.29, "least": -0.56, "most": 0.49, "mean_by_neighbours,_where_three_or_more_have_them": {"the 23 with 4 O": 0.04, "the 12 with 5 O": -0.06}}, "Zn": {"atoms": 12, "standard_deviation": 0.24, "least": -0.33, "most": 0.54, "mean_by_neighbours,_where_three_or_more_have_them": {"the 9 with 4 O": -0.05, "the 3 with 5 O": 0.14}}, "O": {"atoms": 102, "standard_deviation": 0.38, "least": -1.1, "most": 1.0, "mean_by_neighbours,_where_three_or_more_have_them": {"the 9 with Ga2Zn": -0.16, "the 9 with Ga3": -0.12, "the 9 with In2Ga": -0.21, "the 5 with In2Ga2": 0.21, "the 9 with In2GaZn": 0.19, "the 3 with In3": -0.06, "the 5 with In3Ga": 0.41, "the 3 with In4": -0.21, "the 25 with InGa2": -0.03, "the 5 with InGa2Zn": 0.29, "the 8 with InGaZn": -0.1, "the 5 with InGaZn2": 0.09}}}, "mean_binding_energy_of_O_1s_less_a_metal_line's,_less_the_same_in_its_crystalline_oxide_eV": {"In 3d, against In₂O₃": {"r²SCAN": 0.04, "LAK": 0.04, "HSE06": 0.04}, "Ga 2p, against β-Ga₂O₃": {"r²SCAN": -0.19, "LAK": -0.19, "HSE06": -0.2}, "Zn 2p, against ZnO": {"r²SCAN": -0.47, "LAK": -0.47, "HSE06": -0.44}}, "mean_seconds_for_one_hole_on_16_vCPUs,_with_the_last_two_starting_from_r²SCAN's_orbitals": {"the start in PBEsol": 276, "r²SCAN": 429, "LAK": 579, "HSE06": 2860}, "run_times": ["r²SCAN ground state, with core levels and field gradients, in VASP (174 atoms): 697 s on 16 vCPUs (AMD EPYC).", "single points with a core hole in r²SCAN, then LAK, then HSE06, in VASP, 14 runs (174 atoms): 2,886 to 6,226 s each on 16 vCPUs (AMD EPYC, Intel Xeon).", "LAK ground state, with core levels and field gradients, in VASP (174 atoms): 854 s on 16 vCPUs (Intel Xeon).", "HSE06 ground state, with core levels and field gradients, in VASP (174 atoms): 3,914 s on 16 vCPUs (AMD EPYC)."]}